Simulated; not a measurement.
{"formula": "MgGeO3", "space_group": "R-3", "property": "large polarons", "method": {"name": "r²SCAN, by Fröhlich's model and Feynman's solution of it, from the band masses, the Born charges and the vibrations at Γ", "program": "dft", "known_error": "In our tests on six simple semiconductors and halides, the electrons' coupling lay within 20% of the value that follows from measurements in five (listed by Devreese, arXiv:cond-mat/0004497) and was half of it in CuCl (whose measured phonon we took from memory), and holes, edges of d or f bands and compounds of Pb, Bi or Po weren't tested."}, "notes": ["Masses are in electron masses, at the polar phonons' energy from each band edge, and α is the Fröhlich coupling. The model leaves out short-range forces, which can trap a carrier whatever its α.", "Here k is in the reciprocal vectors of the cell that is given.", "The remaining notes are on the crystal's structure and ground state.", "The measured crystal that matches it was made under high pressure, and may be only metastable at normal pressure.", "A real form can lie above another if it is made at high pressure or temperature. DFT can also misrank two forms, as r²SCAN puts rutile above anatase, and hcp Co above bcc.", "The gap in r²SCAN is typically 20 to 30% too narrow, by our tests."], "caution": "The crystal's structure or ground state is in some doubt; see the notes after the results.", "structure": {"cell": {"a": 4.943, "c": 13.749}, "sites": [["Mg", "6c", 0, 0, 0.1415], ["Ge", "6c", 0, 0, 0.3463], ["O", "18f", 0.0175, 0.3759, 0.9227]], "relaxed_in": "r²SCAN", "starting_structure": "a measured one from the Crystallography Open Database"}, "values": {"electron_frohlich_coupling": 1.51, "electron_polaron_binding_meV": 133, "electron_polaron_mass_m_e": 0.49, "hole_frohlich_coupling": null, "hole_polaron_binding_meV": null, "hole_polaron_mass_m_e": null, "mean_longitudinal_polar_phonon_meV": 86}, "ground_state": {"method": "r²SCAN", "program": "dft", "energy_above_hull_meV_per_atom": 9, "magnetic_order": "none"}, "notes_on_the_results": {"notes": ["ε∞ is 3.38 and ε₀ is 10.2, and 1/ε∞ − 1/ε₀, as a mean over directions, is 0.198. The longitudinal polar modes that screen most lie between 54 and 94 meV.", "Electrons, at Γ: the conductivity mass is 0.37, and α uses ⟨√m⟩² = 0.36. Summed over the polar modes, α is 1.51, and with a mean phonon of 86 meV the length √(ħ/2mω) is 11.0 Å. The polaron is bound by 133 meV, and its mass is 0.49.", "Holes, at a point near k = (0.15, 0.14, 0.02): the conductivity mass is 4.2, and α uses ⟨√m⟩² = 4.2. Summed over the polar modes, α is 5.15, and with a mean phonon of 86 meV the length √(ħ/2mω) is 3.2 Å. The polaron is bound by 481 meV, and its mass is 20. With the band's anisotropy, the coupling adds to the polaron's mass, to first order, as α = 5.61 would in a round band. By direction and band, the masses run from about 1.7 to 12 or more, so one mass stands for them only roughly. The polaron's mass is unsure, since at so strong a coupling it rises steeply with any error in α, and the carrier may trap itself. Many carriers would lie further from the edge than the band was followed, so the conductivity mass and the polaron's mass are rough. Another valley at a point near k = (0.01, 0.49, 0.69), 0.10 eV further from the gap, is left out. None of these numbers for the holes counts as a value, since in some directions their band turns back short of the energy at which its mass is fitted, so that the fitted masses jump from one direction to the next.", "Each band within 0.12 eV of an edge is calculated out to 0.4 Å⁻¹ from it, and interpolated smoothly between the calculated directions. The conductivity mass is from the carriers' mean squared speed in those bands, by Boltzmann's weights. Their kT is set to two fifths of the phonons' energy, so that a parabolic band's current would be carried at that energy.", "For the coupling and the range of masses, a band is taken as a parabola in each direction, which understates α and the polaron's mass where it flattens further out. Where it doesn't reach the phonons' energy, the parabola is fitted where it comes nearest to that, and is rough. In the coupling, a split-off band counts by its Boltzmann factor at 300 K, or is left out if it's over 0.04 eV away and flat in some direction. A polaron's mass is the conductivity mass times the factor that Feynman's whole solution gives for the ellipsoid that best fits its band.", "The remaining notes are on the crystal's structure and ground state.", "The crystal lies 9 meV per atom above another structure of this formula, a measured one (COD 9000963) in space group C2/c."]}, "run_times": {"this_property": ["r²SCAN DFPT Γ-point phonons, permittivity and Born charges with their ground state (10 atoms, 100 k-points, 144-point k-mesh for the field's response in a reduced basis): 70 s on 16 vCPUs (AMD EPYC).", "r²SCAN single point with band energies, 5 runs (10 atoms, 100 k-points): from 3 s (bands at 1 k-point) to 6 s (bands at 77 k-points) on 4 vCPUs (AMD EPYC), summing to 22 s.", "r²SCAN single point with band energies (10 atoms, 100 k-points, bands at 393 k-points): 7 s on 16 vCPUs (AMD EPYC).", "Together these used 22 vCPU-minutes."]}}